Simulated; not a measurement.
{"formula": "KTiS2", "space_group": "R-3m", "property": "Bader charges", "method": {"name": "r²SCAN, with Bader's analysis of the density", "program": "our DFT code", "known_error": "In our tests on over 100 crystals, our DFT code's and VASP's mean charges of an element differed by 0.01 e in the median, and by about 0.3 e at most, in perchlorates, where our DFT code's match a calculation with all the electrons."}, "notes": ["A Bader charge is not an oxidation state: in a salt it's usually smaller, and in an alloy it also counts how the atoms share the space.", "Our own script averages the atoms' charges, and gives any maximum of the density on a bond between two like atoms of a non-metal or metalloid to those atoms.", "Electrons between the atoms, as in an electride, count as an atom's unless the density has a maximum there.", "The remaining notes are on the crystal's structure and ground state.", "Without a U, r²SCAN can turn an insulating sulfide or selenide with moments into a metal, as r²SCAN did GaV₄S₈ in our tests, though most such metals had no gap in HSE06 either.", "r²SCAN can give a metal moments that are too large, or that the real one lacks, and can choose the wrong order."], "caution": "The crystal's structure or ground state is in some doubt; see the notes after the results.", "values": {"mean_charges_e": {"K": 0.79, "Ti": 1.74, "S": -1.27}, "mean_basin_volumes_Å3": {"K": 19.5, "Ti": 9.9, "S": 27.2}}, "structure": {"cell": {"a": 3.655, "c": 21.752}, "sites": [["K", "3a", 0, 0, 0], ["Ti", "3b", 0, 0, 0.5], ["S", "6c", 0, 0, 0.2296]], "relaxed_in": "r²SCAN", "starting_structure": "a calculated one from the Materials Project"}, "ground_state": {"method": "r²SCAN", "program": "our DFT code", "energy_above_hull_meV_per_atom": 34, "magnetic_order": "antiferromagnetic", "kind_of_order_is_decided_in_this_method": false}, "notes_on_the_results": {"notes": ["The remaining notes are on the crystal's structure and ground state.", "The magnetic order is undecided, since the lowest states are too close to rank with confidence.", "The Ti ions lie on a symmetry axis and, by a rough count from the net moment, may have their d level partly filled, and no run started from a Jahn–Teller distortion that alternates from ion to ion. So r²SCAN could have missed a gap that needs such a distortion, or an order of the orbitals or charges."]}, "run_times": {"this_property": ["Our DFT code, r²SCAN single point with Bader charges (8 atoms, 1,600 k-points, spin-polarised): 27 s on 16 vCPUs (AMD EPYC)."]}}